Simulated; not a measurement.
{"formula": "Ba2CaCl6", "space_group": "Immm", "property": "orbital make-up of the electronic states", "method": {"name": "r²SCAN+rVV10, with Löwdin's projections of the states", "program": "our DFT code", "known_error": "In our tests on 61 crystals, our DFT code and VASP agreed within 0.05 eV on a centre and 1 point on a share nine times in ten, but another choice of orbitals often changes a share by 10 to 60% of itself, and typically moves a centre by 0.1 eV, or by 0.3 for an early metal's d and 0.7 for a metal's p."}, "notes": ["Our DFT code projects the states on free atoms' orbitals, made orthogonal by Löwdin's method, and our own script averages over energy, so counts and shares are approximate.", "A shell's centre is the mean energy of the middle 80% of its filled states, over all its element's atoms, and its marks are the means around their 10% and 90% points. Its count includes its share of the bonds, so a formally empty shell has one too.", "Energies are from the valence-band top, and states are counted down to −17 eV. A shell may have gaps between its marks, so its centre is a mean and needn't be a level. Weight in a distant band can pull a mark far out, and the centre too.", "The shares of the highest filled and the lowest empty state are means over any states that are degenerate with them. Those within 0.3 eV can differ, since a flatter band nearby can outweigh that state.", "The rest of the states lies in shells that aren't named, such as most elements' outer s, or in no orbital, as between the atoms. Most metals' empty p shells aren't projected on, so their neighbours' counts and shares take in part of that weight.", "The empty d shells of Ba and Ca are projected on for the shares, and not for the counts.", "The d shells of Ba and Ca are wide enough to take in part of the neighbours' states, so their weight in the filled states can be too high.", "These states are calculated without spin–orbit coupling, which would split Ba 5p.", "The remaining notes are on the crystal's structure and ground state.", "The gap of a halide in r²SCAN+rVV10 is typically 25 to 35% too narrow, by our tests."], "structure": {"cell": {"a": 5.041, "b": 7.127, "c": 14.874}, "sites": [["Ba", "4i", 0, 0, 0.3358], ["Ca", "2a", 0, 0, 0], ["Cl", "4h", 0, 0.2711, 0.5], ["Cl", "8l", 0, 0.2399, 0.1577]], "relaxed_in": "r²SCAN+rVV10", "starting_structure": "a calculated one from the Alexandria database"}, "values": {"filled_shells": {"Ba 5p": {"electrons_per_atom": 6.0, "centre_eV": -10.35, "lower_mark_eV": -10.8, "upper_mark_eV": -10.1}, "Cl 3p": {"electrons_per_atom": 5.8, "centre_eV": -1.2, "lower_mark_eV": -2.1, "upper_mark_eV": -0.3}}, "shares_within_0.3_eV_of_the_valence_band_top_percent": {"Cl 3p": 96, "Ba 5d": 2, "Ca 3d": 1, "the rest": 1}, "shares_within_0.3_eV_of_the_conduction_band_bottom_percent": {"Ba 5d": 69, "Ca 3d": 9, "Cl 3p": 6, "the rest": 16}, "shares_of_the_highest_filled_state_percent": {"Cl 3p": 99, "the rest": 1}, "shares_of_the_lowest_empty_state_percent": {"Ba 5d": 72, "Cl 3p": 6, "Ca 3d": 6, "the rest": 16}}, "ground_state": {"method": "r²SCAN+rVV10", "program": "our DFT code", "energy_above_hull_meV_per_atom": 45, "magnetic_order": "none"}, "notes_on_the_results": {"notes": ["The highest energy at which Ba 5p holds most of the states is −10.02 eV, and the next band begins 7.35 eV above that."]}, "run_times": {"this_property": ["Our DFT code, r²SCAN+rVV10 single point with density of states, 2 runs (9 atoms, 6×6×6 k-mesh, 12×12×12 k-mesh for the density of states): 32 to 52 s each on 16 vCPUs (Intel Xeon).", "Of these, the runs added for the analysis of the shells (methods run: r²SCAN+rVV10) used 14 vCPU-minutes.", "Of these, the runs added for the analysis of the band edges (methods run: r²SCAN+rVV10) used 8.5 vCPU-minutes.", "A calculation may also rest on runs that weren't added for it."]}}